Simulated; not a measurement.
{"formula": "La2O2S", "space_group": "P-3m1", "property": "relaxed structure and ground state", "method": {"name": "BEEF-vdW", "program": "VASP 6.6.1", "in_general": "The crystal is relaxed with density functional theory in VASP, a plane-wave PAW code, using BEEF-vdW, a nonlocal van der Waals functional that was trained on molecules, solids and surfaces, with spin. DFT starts from a learned potential's guess (PET-MAD or PET-OMat) where that lies near the starting structure, and from the starting structure too where the guess goes far. A few collinear magnetic orders are tried wherever a moment survives, and the relaxation keeps the starting symmetry unless such an order lowers it. All this is at 0 K, for perfectly ordered crystals, without zero-point energy, spin–orbit coupling or a Hubbard U. VASP gives the energies, forces and stresses, and our own optimiser moves the atoms and the cell, with the stress corrected for the finite cutoff."}, "structure": {"cell": {"a": 4.082, "c": 6.994}, "sites": [["La", "2d", "1/3", "2/3", 0.28], ["O", "2d", "1/3", "2/3", 0.6284], ["S", "1a", 0, 0, 0]], "relaxed_in": "BEEF-vdW", "starting_structure": "a measured one from the Crystallography Open Database", "before_relaxation": {"space_group": "P-3m1", "cell": {"a": 4.049, "c": 6.939}, "sites": [["La", "2d", "1/3", "2/3", 0.2793], ["O", "2d", "1/3", "2/3", 0.6287], ["S", "1a", 0, 0, 0]]}}, "values": {"volume_Å3_per_atom": 20.19, "density_g_per_cm3": 5.62, "formation_energy_eV_per_atom": -3.218, "band_gap_eV": 3.05, "least_direct_gap_eV": 3.15, "magnetic_order": "none"}, "measured": ["Measured at an unlisted temperature: a = 4.049 Å and c = 6.939 Å (Morosin, Acta Crystallographica B 29, 2647, 1973; COD 2106402). The relaxed volume is 2.4% larger. In the measured cell, the relaxed fractional coordinates put every atom within 0.01 Å of its measured place."], "notes_on_the_results": {"notes": ["Relaxed La₂O₂S: space group P-3m1, 5 atoms in the primitive cell, 20.19 Å³ per atom, 5.62 g/cm³", "Neighbours: La has 4 O at 2.44 Å and 3 S at 3.06 Å. O has 4 La at 2.44 Å. S has 6 La at 3.06 Å. The shortest La–La distance is 3.88 Å.", "Formation energy: −3.218 eV per atom, from double hcp La (space group P6_3/mmc), O₂ molecules and orthorhombic S₈ (space group Fddd).", "Magnetism: no moments survive from a start with parallel spins.", "Band gap (BEEF-vdW): 3.05 eV, indirect, from A to Γ. The least direct gap is 3.15 eV, at Γ."]}, "run_times": {"this_calculation": ["VASP, BEEF-vdW single point, 2 runs (5 atoms): 36 s (75 k-points, spin-polarised, light settings) and 36 s (243 k-points) on 16 vCPUs (AMD EPYC).", "The learned potential PET-OMat, finite-difference Hessian to precondition DFT's relaxation (5 atoms): 9 s on 4 vCPUs (Intel Xeon).", "VASP, BEEF-vdW relaxation (5 atoms, 75 k-points, 3 steps): 69 s on 16 vCPUs (AMD EPYC).", "VASP, BEEF-vdW single point with band energies (5 atoms, 144 k-points, bands at 101 k-points): 77 s on 16 vCPUs (AMD EPYC).", "Together these used 59 vCPU-minutes."]}}